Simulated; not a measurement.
{"formula": "YIrPdGe2", "space_group": "I-4m2", "property": "relaxed structure and formation energy", "method": {"name": "r²SCAN", "program": "dft", "known_error": "On alloys and other crystals with few anions or none in our tests, it missed measured formation enthalpies by 0.05 eV per atom and volumes by 1.5% on average. Its competing phases and elements may have used any of our builds. Put on one zero, their energies agreed within 0.13 meV per atom in nine of ten, but about one magnetic run in fifty ended in another state."}, "notes": ["A learned potential took the relaxation's first steps, and DFT finished it. No distortion of lower symmetry was looked for, except any that an order of spins or orbitals brings, so the crystal may be unstable against one.", "The values with spin–orbit coupling rest on a further run, with no atom moved. All the others leave it out.", "The hull is built from a list of measured and predicted phases of these elements, in the same method. Most of those were relaxed by a learned potential and then loosely by DFT, which in a few left the potential's cell as it was.", "In our tests the cohesive energies of 22 transition metals missed by 0.4 eV per atom on average, and a compound carries its elements' errors in proportion.", "The states at the Fermi level are averaged over about 0.1 eV.", "Our list of phases has no other structure of this formula, so none was compared."], "structure": {"cell": {"a": 4.167, "c": 10.273}, "sites": [["Y", "2a", 0, 0, 0], ["Ir", "2c", 0, 0.5, 0.25], ["Pd", "2d", 0, 0.5, 0.75], ["Ge", "4e", 0, 0, 0.3805]], "relaxed_in": "r²SCAN", "before_relaxation": {"source": "a calculated one from the Alexandria database", "space_group": "I-4m2", "cell": {"a": 4.186, "c": 10.395}, "sites": [["Y", "2a", 0, 0, 0], ["Ir", "2c", 0, 0.5, 0.25], ["Pd", "2d", 0, 0.5, 0.75], ["Ge", "4e", 0, 0, 0.3815]]}}, "values": {"formation_energy_eV_per_atom": -0.776, "energy_above_hull_meV_per_atom": 68, "cohesive_energy_eV_per_atom": 5.4, "band_gap_eV": 0.0, "states_at_fermi_level_per_eV_per_atom": 0.49, "unenhanced_sommerfeld_coefficient_mJ_per_K2_per_mol_of_atoms": 1.15, "density_g_per_cm3": 9.92, "volume_Å3_per_atom": 17.83, "magnetic_order": "none", "formation_energy_with_spin_orbit_eV_per_atom": -0.77, "band_gap_with_spin_orbit_eV": 0.0, "states_at_fermi_level_with_spin_orbit_per_eV_per_atom": 0.54, "dimensions_of_bonding": 3, "is_polar": false, "nearest_neighbours_Å": {"Ge–Ge": 2.46, "Ir–Ge": 2.48, "Pd–Ge": 2.48, "Y–Ge": 3.19}, "neighbours": {"Y": "8 Ge at 3.19 Å, 4 Ir at 3.31 Å and 4 Pd at 3.31 Å", "Ir": "4 Ge at 2.48 Å, 4 Pd at 2.95 Å and 4 Y at 3.31 Å", "Pd": "4 Ge at 2.48 Å, 4 Ir at 2.95 Å and 4 Y at 3.31 Å", "Ge": "1 Ge at 2.46 Å, 2 Ir at 2.48 Å, 2 Pd at 2.48 Å and 4 Y at 3.19 Å"}, "lowest_mixture_of_other_formulas": [{"formula": "YIrGe2", "space_group": "Immm", "share_of_atoms": 0.333, "formation_energy_eV_per_atom": -0.875, "structure_is_from": "the Materials Project"}, {"formula": "YPd5Ge3", "space_group": "Pnma", "share_of_atoms": 0.3, "formation_energy_eV_per_atom": -0.719, "structure_is_by_analogy": true}, {"formula": "Y4Ir7Ge6", "space_group": "Im-3m", "share_of_atoms": 0.283, "formation_energy_eV_per_atom": -0.942, "structure_is_by_analogy": true}, {"formula": "YPd2Ge2", "space_group": "I4/mmm", "share_of_atoms": 0.083, "formation_energy_eV_per_atom": -0.837, "structure_is_by_analogy": true}], "energy_above_that_mixture_meV_per_atom": 68}, "notes_on_the_results": {"notes": ["The formation energy is relative to hcp Y (ferromagnetic in r²SCAN, unlike the real metal; the moments lower that metal by about 40 meV per Y atom), fcc Ir, fcc Pd (ferromagnetic in r²SCAN, unlike the real metal; the moments lower that metal by about 10 meV per Pd atom) and diamond Ge.", "No lower state came from starting with parallel or opposed spins. The first, coarse run had moments, which died in the relaxation."]}, "run_times": {"relaxation_and_ground_state": ["The learned potential PET-MAD, first guess at the structure, which DFT may not use (5 atoms): 13 s on 4 vCPUs (AMD EPYC).", "r²SCAN single point, 10 runs: from 7 s (5 atoms, 392 k-points, light settings) to 29 s (10 atoms, 200 k-points, spin-polarised, light settings) on 4 vCPUs (AMD EPYC), summing to 2.4 min.", "r²SCAN single point (10 atoms, 288 k-points, spin-polarised, light settings): 16 s on 16 vCPUs (AMD EPYC).", "r²SCAN relaxation, 2 runs (5 atoms, 512 k-points, spin-polarised, 5 steps): 13 to 14 s each on 16 vCPUs (AMD EPYC).", "r²SCAN relaxation (5 atoms, 972 k-points, 5 steps): 29 s on 4 vCPUs (AMD EPYC).", "r²SCAN single point with band energies (5 atoms, 512 k-points, bands at 210 k-points): 24 s on 4 vCPUs (AMD EPYC).", "r²SCAN single point with density of states (5 atoms, 243 k-points, 1,944-point k-mesh for the density of states): 18 s on 4 vCPUs (AMD EPYC).", "r²SCAN+SOC single point with density of states (5 atoms, 243 k-points, 1,944-point k-mesh for the density of states): 16 s on 16 vCPUs (AMD EPYC).", "Together these used 31 vCPU-minutes."]}}